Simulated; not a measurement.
{"film": "amorphous In–Ga–Zn oxide (In:Ga:Zn = 4:1:1)", "defect": "an oxygen vacancy", "series": "Oxygen vacancies in amorphous In–Ga–Zn oxide (In:Ga:Zn = 4:1:1), from site to site", "method": "Plane-wave PAW DFT in our DFT code, at the one k-point (¼, ¼, ¼) and at the film's own fixed lattice. r²SCAN found the structures, with the middle of a smooth cutoff at 330 eV in the searches and then at 540 eV. HSE06, DD-PBE0 and HISS are single points at those structures, at 510 eV. DD-PBE0 has 1/ε∞ = 0.257 of exact exchange, by the film's calculated ε∞, and HISS is a double range-separated hybrid. An even number of electrons was relaxed without spin, and then tested for a lower magnetic state in r²SCAN, but in the hybrids only at saddles with a narrow gap. \"HSE06, relaxed\" is no single point, but has each structure converged again in HSE06. At each charge DFT relaxed starting structures about the site, and for a full shell that stayed there a learned potential proposed more. The lowest form at the site was taken, which needn't be the lowest in the cell. Where hops were searched, it then settled, step by step, into any lower minimum that it reaches with its electrons kept, either over less than 0.2 eV or, if that minimum is no hop away, by a way no higher than its lowest hop. Values are for the settled form unless they say otherwise. A vacancy lies at that O site of the perfect film which is left over when all O are matched to those by the least movement, so it can move while trapped electrons stay on some of the same metals. An ionised one often settles at another site, and its main level then includes that move. Annealing, which wasn't done, would let an ionised one find lower sites and the glass close up further about it, and so raise its levels. A formation energy has the Fermi level at the conduction edge, counts O from ½O₂ and H from ½H₂ at rest, and has Kumagai and Oba's correction for a charge's images. A level (q/q′) is the Fermi level at which those charges tie. Levels are counted from the same method's conduction edge in the perfect cell, with its atoms at rest, so a negative one is in the gap and a positive one in the band. That edge is at Γ, from a 2×2×2 mesh. Electrons that spread over more than a quarter of the atoms are the band's, and give no value. Atoms' shares and charges, lengths and harmonic wavenumbers are r²SCAN's. A free energy adds the ideal gas and three modes for each atom that comes or goes, and no other change in the film's vibrations or edges. To see whether the glass itself had relaxed, each full shell's form was undone, with any missing O put back in the best of up to 25 holes. A form one hop away wasn't, and may include such a gain. It's the end of one of the lowest few hops, and others may end lower. In, Ga and Zn count as bonded to O within 2.65, 2.35 and 2.5 Å, and to H within 2.45, 2.2 and 2.25. A bond to O is broken or made if it passes that by 0.15 Å on both sides. Coordinates are in Å from the O, the vacant site, the H or the middle of two H.", "film's_making": "The film is modelled by 7 cubic, periodic and stoichiometric cells of 174 atoms, with no surface and no hydrogen of their own. A learned potential cooled each from a melt, at 10 K/ps from 1,900 to 700 K, at no pressure. 1 more of this film's cells was dropped for beginning to crystallise. r²SCAN relaxed the cells to zero pressure, though a cube keeps a shear stress of about 1 GPa, and aged them: it put a vacancy (neutral, and +2) or a proton at each O, or a hydride beside each metal atom, relaxed, undid that and relaxed again, and kept any form that was over 0.04 eV lower with no O–O or metal–metal bond. A wider search can still find lower ones. A sputtered or ALD film isn't made so, and its structure may differ.", "known_errors": "At 34 sites r²SCAN's search was repeated with twice the effort and another seed. Of their 60 forms, 49 kept their energy within 0.05 eV. Seven came out lower, by up to 0.4 eV (about 30% of r²SCAN's gap), and four higher, by up to 0.75. Forms in five compositions were relaxed again in cells eight times as large, in r²SCAN at the lower cutoff and with no new search. Some bare vacancies then gave their electrons to the band, and fell by 0.4 to 1.5 eV (30% of r²SCAN's gap or more), so the small cell can hold forms that a film wouldn't. They were all three neutral ones whose filled level lay within 0.3 eV of the conduction edge, three of 13 from there to 0.7, and seven of nine at +1 within 0.6, but none of 13 deeper forms. With electrons kept at the defect, 39 levels moved by 0.05 eV (root mean square; 4% of that gap), and 81 formation energies by 0.06, but 20 others, in which more than five atoms move over 0.5 Å, by 0.18 (15%). At the same structures, 16 r²SCAN levels differed in VASP by 0.04 eV, and 40 formation energies by 0.07 (root mean squares; 3 and 5% of the gap). From each method's conduction edge, 29 levels lay on average 0.57 eV higher in r²SCAN than in the RPA with G₀W₀'s edge, and 0.40 higher in HSE06 (19 and 14% of G₀W₀'s gap). DD-PBE0's and HISS's differed from the RPA's by 2 and 5% of it (root mean squares), though their gaps are 17% wider. Where the ionised vacancy barely stays at its site, how far it settles depends on the search. ", "lab_check": "We found no measured thermodynamic level or formation energy of this defect in an amorphous film, so those and their trends with composition are unchecked. In crystalline ZnO, each method makes the vacancy deep, with no stable +1 charge, as is observed. Its filled level's depth there was 32% (1.0 eV) less than its absorption peak's energy in HSE06, which misses our bar of 0.8 eV, and 9 to 11% less in DD-PBE0 and HISS. With no bar set, 53 neutral vacancies' filled levels in amorphous InGaZnO₄ were compared with the mean optical depths of states in two sorts of transistor, which were put down to vacancies only by comparison with DFT. On average HSE06's were 17 and 31% too shallow, DD-PBE0's 36 and 13% too deep, and HISS's within 15%. HSE06's gap of amorphous InGaZnO₄ is 21% under measured ones, and DD-PBE0's and HISS's are 8 to 9% over.", "cell": {"atoms": "In48 Ga12 Zn12 O102", "side_Å": 13.17, "film's_density_g/cm³": 6.37}, "site": "cell 5, site 165 (In4), an O that was chosen at random, apart from its cell's others", "that_O_in_the_perfect_film": {"its_metals_(and_how_many_O_each_has)": "In at 2.11 Å (5 O), In at 2.15 Å (6 O), In at 2.17 Å (6 O), In at 2.54 Å (6 O)", "Bader_charge_e": -1.28, "electron's_potential_energy_over_the_mean_at_O_eV": -0.23, "atoms_within_3.5_Å_xyz": "O 0.00 0.00 0.00; In -0.30 1.48 -1.47; In 1.04 -1.39 -1.28; In -1.58 -0.33 1.45; In 1.06 1.68 1.58; O 0.10 -0.26 -2.87; O -0.93 1.53 2.30; O 2.49 1.81 0.10; O -0.16 3.11 -0.10; O -2.93 1.26 0.36; O 2.64 -1.85 0.08; O 1.86 0.11 2.65; O -0.70 -1.38 3.01; O -3.02 -1.61 0.58"}, "cell's_gap_eV": {"r²SCAN": 1.22, "HSE06": 2.22, "DD-PBE0": 2.98, "HISS": 3.11, "HSE06, relaxed": 2.3}, "calculated_static_permittivity_in_the_correction": 14.0, "charges": [{"charge": "+2", "starting_structures": "29, of which 4 went to another place or bonding", "has_settled_at_another_O_site": {"its_metals_(and_how_many_O_each_has)": "Zn at 1.98 Å (4 O), In at 2.05 Å (6 O), In at 2.13 Å (5 O)", "Bader_charge_e": -1.3, "electron's_potential_energy_over_the_mean_at_O_eV": 0.83}, "from_the_chosen_site_Å": 5.98, "film's_change": {"furthest_move": "O by 3.05 Å", "move_over_0.5_Å": "3 O and 1 Zn", "bonds_broken": "5 In–O, 1 Ga–O and 2 Zn–O", "bonds_made": "6 In–O and 1 Zn–O"}, "atoms_within_3.5_Å_xyz": "O 2.14 0.63 -0.23; In -2.22 -0.53 0.35; In 2.09 -1.16 0.80; O 0.78 -0.97 2.46; Zn 1.66 0.78 -2.14; Zn -0.12 0.76 2.79; O -1.96 0.93 1.93; O 0.52 2.35 -1.68; O -2.65 1.06 -0.85; O -1.63 -2.28 1.22; In 1.58 2.62 0.27; O 1.39 -2.77 -0.25; O 1.00 -0.77 -3.04; Zn -1.44 2.25 -1.97; O 1.08 2.26 2.40", "formation_energy_eV": {"r²SCAN": 1.61, "HSE06": 1.7, "DD-PBE0": 2.38, "HISS": 2.65, "HSE06, relaxed": 1.77}, "of_which_the_images'_correction_in_r²SCAN_eV": 0.34, "formation_energy_at_the_chosen_site,_before_it_settles_eV": {"r²SCAN": 3.89, "HSE06": 3.97, "DD-PBE0": 4.65, "HISS": 4.98, "HSE06, relaxed": 4.02}}, {"charge": "+1", "starting_structures": "5, of which 2 gave electrons to the conduction band", "trapped_electrons": {"of_the_highest_filled_level": "In with 5 O has 17% (and gains 0.30 e), In with 5 O has 8% (and gains 0.13 e), In with 5 O has 7% (and gains 0.13 e)", "closest_of_those_metals": "In–In at 3.35 Å, against 3.17 in the perfect film"}, "film's_change": {"furthest_move": "O by 0.82 Å", "move_over_0.5_Å": "1 O", "bonds_broken": "1 In–O", "bonds_made": "1 In–O"}, "trapped_electrons'_Kohn–Sham_level_eV": {"r²SCAN": -0.2, "HSE06": -0.54, "DD-PBE0": -1.2, "HISS": -0.93, "HSE06, relaxed": -0.57}, "formation_energy_eV": {"r²SCAN": 4.07, "HSE06": 4.09, "DD-PBE0": 4.46, "HISS": 4.9, "HSE06, relaxed": 4.13}, "of_which_the_images'_correction_in_r²SCAN_eV": 0.1}, {"charge": "0", "starting_structures": "32", "trapped_electrons": {"of_the_highest_filled_level": "In with 4 O has 19% (and gains 0.65 e), In with 5 O has 12% (and gains 0.38 e), In with 5 O has 6% (and gains 0.17 e)", "closest_of_those_metals": "In–In at 2.92 Å, against 3.17 in the perfect film"}, "film's_change": {"furthest_move": "In by 0.24 Å"}, "atoms_within_3.5_Å_xyz": "In -0.21 1.30 -1.35; In 1.00 -1.36 -1.34; In -1.66 -0.33 1.51; In 1.11 1.82 1.68; O -0.90 1.51 2.25; O 2.46 1.78 0.12; O 0.12 -0.34 -3.05; O -0.13 3.09 -0.06; O 1.79 0.10 2.59; O 2.62 -1.80 0.05; O -2.95 1.25 0.40; O -0.70 -1.40 2.99; O -3.02 -1.62 0.57", "trapped_electrons'_Kohn–Sham_level_eV": {"r²SCAN": -0.54, "HSE06": -1.05, "DD-PBE0": -1.74, "HISS": -1.54, "HSE06, relaxed": -1.1}, "formation_energy_eV": {"r²SCAN": 3.9, "HSE06": 3.69, "DD-PBE0": 3.73, "HISS": 4.15, "HSE06, relaxed": 3.69}}], "level_(+2/0)_from_the_conduction_edge_eV": {"r²SCAN": 1.14, "HSE06": 1.0, "DD-PBE0": 0.67, "HISS": 0.75, "HSE06, relaxed": 0.96}, "stable_charge_at_the_conduction_edge,_before_any_hop": {"r²SCAN": "+2", "HSE06": "+2", "DD-PBE0": "+2", "HISS": "+2", "HSE06, relaxed": "+2"}, "those_methods_agree_on_it": true, "levels_with_every_charge_at_the_chosen_site_eV": {"(+2/0)": {"r²SCAN": 0.0, "HSE06": -0.14, "DD-PBE0": -0.46, "HISS": -0.42, "HSE06, relaxed": -0.16}, "(+2/+1)": {"r²SCAN": 0.18, "HSE06": 0.12, "DD-PBE0": -0.19, "HISS": -0.08, "HSE06, relaxed": 0.11}, "(+1/0)": {"r²SCAN": -0.18, "HSE06": -0.4, "DD-PBE0": -0.74, "HISS": -0.75, "HSE06, relaxed": -0.43}}, "correlation_energy_U_there,_the_second_electron's_level_less_the_first's_eV": {"r²SCAN": -0.35, "HSE06": -0.52, "DD-PBE0": -0.55, "HISS": -0.67, "HSE06, relaxed": -0.54}, "repeats": [{"method": "Exact exchange with RPA correlation in our DFT code, on r²SCAN's orbitals, with a screening cutoff of 200 eV and at the same k-point and structures. The program warns of so coarse a mesh, but in one InGaZnO₄ cell a 2×2×2 one moved a level and two barriers by under 0.01 eV (about 1% of a barrier). The gap and the edge are G₀W₀'s, on r²SCAN, with a 2×2×2 mesh and a screening cutoff of 100 eV, and the images' correction is r²SCAN's.", "cell's_gap_eV": 2.58, "level_(+2/0)_from_the_conduction_edge_eV": 0.66}], "notes": ["At charge +2, it settled further once its search was pooled with another in this cell.", "At charge +1, in r²SCAN, HSE06 and relaxed HSE06, the highest filled level lies over the conduction edge or within 0.6 eV of it, so in a larger cell the band may take its electrons."], "note_on_the_runs": "A run of rough relaxations has up to four, with the time of all and the steps of the longest.", "run_times": ["rough r²SCAN relaxations of a search, in our DFT code, 30 runs (173 to 174 atoms): 53 to 748 s each on 8 vCPUs (AMD EPYC, Intel Xeon).", "relaxations with a learned potential, and not DFT, 2 runs (173 atoms): 5 to 8 s each on one shared H100.", "rough r²SCAN relaxations of a search, in our DFT code, 3 runs (173 to 174 atoms): 235 to 543 s each on 4 vCPUs (AMD EPYC 9755, Intel Xeon).", "r²SCAN relaxation and single point, in our DFT code, 5 runs (173 to 174 atoms): 241 to 375 s each on 8 vCPUs (AMD EPYC, AMD EPYC 9755).", "single points in HSE06, DD-PBE0, HISS, with the search for lower states, in our DFT code (173 atoms): 39 s on one H100.", "HSE06 relaxation and single point, in our DFT code (173 atoms): 23 s on one H100.", "single points in HSE06, DD-PBE0, HISS, with the search for lower states, in our DFT code, 4 runs (173 to 174 atoms): 40 to 154 s each on one H200.", "HSE06 relaxation and single point, in our DFT code, 4 runs (173 to 174 atoms): 23 to 68 s each on one H200.", "the molecule O₂ in each method, in our DFT code (2 atoms): 58 s on one H200.", "r²SCAN force constants by finite differences, in our DFT code (174 atoms): 285 s on 8 vCPUs (AMD EPYC).", "single point with r²SCAN, then GW, in our DFT code (174 atoms): 44 s on one H200.", "single point with r²SCAN, then the RPA, in our DFT code (173 atoms): 314 s on one H100.", "single point with r²SCAN, then the RPA, in our DFT code (173 atoms): 105 s on one H200.", "r²SCAN relaxation and single point, in our DFT code (174 atoms): 18 s on one H200.", "single points in r²SCAN, HSE06, DD-PBE0, HISS, with the search for lower states, in our DFT code (174 atoms): 136 s on one H200.", "single points in HSE06, with the search for lower states, in our DFT code (174 atoms): 39 s on one H200."]}